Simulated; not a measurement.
{"formula": "Sc4ZrN5", "space_group": "Immm", "property": "relaxed structure and formation energy", "method": {"name": "r²SCAN", "program": "dft", "known_error": "On compounds other than oxides and halides in our tests, it missed measured formation enthalpies by 0.06 eV per atom and volumes by 1.6% on average. Its competing phases and elements may have used any of our builds. Put on one zero, their energies agreed within 0.13 meV per atom in nine of ten, but about one magnetic run in fifty ended in another state."}, "notes": ["A learned potential took the relaxation's first steps, and DFT finished it. No distortion of lower symmetry was looked for, except any that an order of spins or orbitals brings, so the crystal may be unstable against one.", "The hull is built from a list of measured and predicted phases of these elements, in the same method. Most of those were relaxed by a learned potential and then loosely by DFT, which in a few left the potential's cell as it was.", "In our tests the cohesive energies of 22 transition metals missed by 0.4 eV per atom on average, and a compound carries its elements' errors in proportion.", "The states at the Fermi level are averaged over about 0.1 eV.", "A label such as Sc1 counts that element's sites, in the structure's order.", "The formation energy is relative to hcp Sc (ferromagnetic in r²SCAN, unlike the real metal; the moments lower that metal by about 40 meV per Sc atom), ω-Zr (lower in r²SCAN than its usual form) and N₂ molecules.", "Our list of phases has no other structure of this formula, so none was compared."], "values": {"formation_energy_eV_per_atom": -2.169, "energy_above_hull_meV_per_atom": 4, "cohesive_energy_eV_per_atom": 6.74, "band_gap_eV": 0.0, "states_at_fermi_level_per_eV_per_atom": 0.14, "unenhanced_sommerfeld_coefficient_mJ_per_K2_per_mol_of_atoms": 0.33, "density_g_per_cm3": 4.93, "volume_Å3_per_atom": 11.49, "magnetic_order": "none", "dimensions_of_bonding": 3, "is_polar": false, "nearest_neighbours_Å": {"Sc–N": 2.23, "Zr–N": 2.25}, "neighbours": {"Sc1": "6 N (2 at 2.24, 2 at 2.25 and 2 at 2.28 Å), 11 Sc at 3.14 to 3.19 Å and 1 Zr at 3.22 Å [ScN₆ octahedron]", "Sc2": "6 N (2 at 2.23, 2 at 2.25 and 2 at 2.28 Å), 8 Sc at 3.14 to 3.27 Å and 4 Zr at 3.21 Å [ScN₆ octahedron]", "Zr": "6 N at 2.25 Å, 2 Zr at 3.19 Å and 10 Sc (8 at 3.21 and 2 at 3.22 Å) [ZrN₆ octahedron]", "N1": "2 Zr at 2.25 Å and 4 Sc at 2.28 Å", "N2": "2 Zr at 2.25 Å and 4 Sc (2 at 2.25 and 2 at 2.28 Å)", "N3": "6 Sc (2 at 2.23, 2 at 2.24 and 2 at 2.25 Å)"}, "lowest_mixture_of_other_formulas": [{"formula": "Sc5ZrN6", "space_group": "C2/m", "share_of_atoms": 0.6, "formation_energy_eV_per_atom": -2.178, "structure_is_from": "Alexandria"}, {"formula": "Sc3ZrN4", "space_group": "Cmmm", "share_of_atoms": 0.4, "formation_energy_eV_per_atom": -2.163, "structure_is_from": "Alexandria"}], "energy_above_that_mixture_meV_per_atom": 4}, "structure": {"cell": {"a": 3.193, "b": 4.508, "c": 15.97}, "sites": [["Sc", "4i", 0, 0, 0.2013], ["Sc", "4i", 0, 0, 0.3977], ["Zr", "2a", 0, 0, 0], ["N", "2d", 0.5, 0, 0.5], ["N", "4j", 0.5, 0, 0.0994], ["N", "4j", 0.5, 0, 0.2999]], "relaxed_in": "r²SCAN", "before_relaxation": {"source": "a calculated one from the Alexandria database", "space_group": "Immm", "cell": {"a": 3.208, "b": 4.534, "c": 16.044}, "sites": [["Sc", "4i", 0, 0, 0.2012], ["Sc", "4i", 0, 0, 0.3976], ["Zr", "2a", 0, 0, 0], ["N", "2d", 0.5, 0, 0.5], ["N", "4j", 0.5, 0, 0.1001], ["N", "4j", 0.5, 0, 0.3001]]}}, "notes_on_the_results": {"notes": ["Through its 6 N, Sc1 shares edges with 11 Sc and 1 Zr, and corners with 4 Sc (Sc–N–Sc 179 to 180°) and 2 Zr. Through its 6 N, Sc2 shares edges with 8 Sc and 4 Zr, and corners with 6 Sc (Sc–N–Sc 178 to 180°). Through its 6 N, Zr shares edges with 10 Sc and 2 Zr, and corners with 4 Sc and 2 Zr (Zr–N–Zr 180°).", "The relaxed crystal is itself among the listed phases, one from Alexandria.", "No lower state came from starting with parallel spins."]}, "run_times": {"relaxation_and_ground_state": ["The learned potential PET-MAD, first guess at the structure, which DFT may not use (10 atoms): 12 s on 4 vCPUs (Intel Xeon).", "r²SCAN single point, 5 runs (10 atoms): from 5 s (80 k-points, spin-polarised) to 17 s (768 k-points) on 4 vCPUs, summing to 57 s.", "r²SCAN relaxation, 2 runs (10 atoms): 11 s (336 k-points, 5 steps) and 17 s (768 k-points, 4 steps) on 4 vCPUs.", "r²SCAN single point with band energies (10 atoms, 400 k-points, bands at 345 k-points): 37 s on 4 vCPUs (AMD EPYC 7R43).", "Together these used 8.9 vCPU-minutes."]}}